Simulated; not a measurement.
{"formula": "Nd2B5", "space_group": "C2/c", "property": "relaxed structure and formation energy", "method": {"name": "r²SCAN", "program": "our DFT code", "known_error": "On compounds of trivalent lanthanides with 4f in the core in our tests, it missed measured volumes by 1.5% and five formation enthalpies by 0.1 eV per atom on average. Its competing phases and elements may have used one too. Put on one zero, their energies agreed within 0.13 meV per atom in nine of ten, but about one magnetic run in fifty ended in another state."}, "notes": ["A learned potential took the relaxation's first steps, and DFT finished it. No distortion of lower symmetry was looked for, except any that an order of spins or orbitals brings, so the crystal may be unstable against one.", "The hull is built from a list of measured and predicted phases of these elements, in the same method. Most of those were relaxed by a learned potential and then loosely by DFT, which in a few left the potential's cell as it was.", "The states at the Fermi level are averaged over about 0.1 eV.", "A label such as Nd1 counts that element's sites, in the structure's order.", "Nd is calculated as trivalent, with its 4f electrons held in the core, so their moment and levels are left out. Its PAW file is pslibrary's, regenerated with an added f projector that was set by agreement with VASP.", "Holding 4f in the core leaves false steps in formation energy from one lanthanide to the next. The energy above the hull mostly cancels these steps. A frozen 4f shell overstates the lanthanides' contraction. In our r²SCAN tests against measured cells, insulators' volumes were typically 2% too large with Pr or Nd and 1 to 2% too small with Dy to Tm, against 0.5% too large with Y, La or Lu."], "caution": "Some of these results are doubtful; see the notes after them.", "values": {"formation_energy_eV_per_atom": -0.579, "energy_above_hull_meV_per_atom": 0, "band_gap_eV": 0.0, "states_at_fermi_level_per_eV_per_atom": 0.25, "unenhanced_sommerfeld_coefficient_mJ_per_K2_per_mol_of_atoms": 0.6, "density_g_per_cm3": 5.94, "volume_Å3_per_atom": 13.68, "magnetic_order_without_4f_moments": "ferromagnetic", "kind_of_order_is_decided_in_this_method": false, "net_moment_without_4f_moments_μB_per_formula_unit": 0.2, "dimensions_of_bonding": 3, "is_polar": false, "nearest_neighbours_Å": {"B–B": 1.61, "Nd–B": 2.69}, "neighbours": {"Nd1 and Nd2": "12 B at 2.69 to 3.23 Å and 7 Nd at 3.56 to 3.83 Å", "B1": "2 B at 1.61 and 1.68 Å (141° apart) and 6 Nd at 2.82 to 3.23 Å", "B2, B3 and B5": "5 B at 1.68 to 1.83 Å and 4 Nd at 2.69 to 2.78 Å", "B4": "3 B (1 at 1.77, 1 at 1.78 and 1 at 1.91 Å) and 6 Nd at 2.82 to 2.99 Å"}, "lowest_mixture_of_other_formulas": [{"formula": "NdB4", "space_group": "P4/mbm", "share_of_atoms": 0.893, "formation_energy_eV_per_atom": -0.63, "structure_is_from": "the Materials Project"}, {"formula": "Nd", "share_of_atoms": 0.107}], "energy_above_that_mixture_meV_per_atom": -17}, "structure": {"cell": {"a": 15.202, "b": 7.292, "c": 7.33, "beta": 109.47}, "sites": [["Nd", "8f", 0.1183, 0.0627, 0.2217], ["Nd", "8f", 0.1185, 0.4284, 0.5964], ["B", "8f", 0.0429, 0.2447, 0.8507], ["B", "8f", 0.1601, 0.2494, 0.9383], ["B", "8f", 0.2488, 0.2896, 0.1701], ["B", "8f", 0.2493, 0.3424, 0.4072], ["B", "8f", 0.2497, 0.4212, 0.9601]], "relaxed_in": "r²SCAN", "before_relaxation": {"source": "a calculated one from the Materials Project", "space_group": "C2/c", "cell": {"a": 15.164, "b": 7.295, "c": 7.328, "beta": 109.13}, "sites": [["Nd", "8f", 0.1184, 0.062, 0.2228], ["Nd", "8f", 0.1188, 0.4298, 0.5991], ["B", "8f", 0.0423, 0.2451, 0.8524], ["B", "8f", 0.1599, 0.2493, 0.9392], ["B", "8f", 0.2488, 0.2894, 0.1701], ["B", "8f", 0.2492, 0.3423, 0.4072], ["B", "8f", 0.2498, 0.4212, 0.9603]]}}, "notes_on_the_results": {"notes": ["Its moments are too faint for the states to be ranked, so the kind of order isn't decided.", "Its only moments lie outside the 4f shells of Nd. The real crystal's order would be set by the 4f moments, which are left out.", "The formation energy is relative to double hcp Nd and α-rhombohedral B.", "Learned potentials relaxed some other structures of this formula and put them higher, and DFT didn't calculate them, so one may still be lower. The nearest is in space group P2_1/c, and is estimated to lie about 10 meV per atom higher.", "The relaxed crystal is itself among the listed phases, one from the Materials Project, and the Materials Project or the COD lists a sample in its space group.", "DFT often gives a metal weak moments, outside its 4f shells, that the real one lacks, so this one's may not be real."]}, "run_times": {"relaxation_and_ground_state": ["The learned potential PET-OMat, first guess at the structure, which DFT may not use (28 atoms): 11 s on 4 vCPUs (AMD EPYC).", "Our DFT code, r²SCAN single point, 12 runs: from 9 s (28 atoms, 96 k-points, light settings) to 1.8 min (28 atoms, 96 k-points, spin-polarised, light settings) on 16 vCPUs (AMD EPYC), summing to 8.2 min.", "Our DFT code, r²SCAN relaxation (28 atoms, 96 k-points, spin-polarised, 6 steps): 39 s on 16 vCPUs (AMD EPYC).", "Our DFT code, r²SCAN single point with band energies (28 atoms, 245 k-points, bands at 194 k-points, spin-polarised): 2.3 min on 16 vCPUs (AMD EPYC).", "Together these used 3.0 vCPU-hours."]}}